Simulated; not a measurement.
{"formula": "Ti4MnN2", "space_group": "Cmcm", "property": "magnetic ground state among collinear orders", "method": {"name": "r²SCAN", "program": "dft", "known_error": "On metals of V to Ni other than oxides and halides in our tests, it told rightly whether a magnet has a net moment or is an antiferromagnet in 82 of 96, made strong magnets' net moments 14% too large on average, and gave moments to 13 of 22 that have no magnetic order. Its competing phases and elements may have used any of our builds. Put on one zero, their energies agreed within 0.13 meV per atom in nine of ten, but about one magnetic run in fifty ended in another state."}, "notes": ["The moments are spins alone, and a site's is that within a sphere whose radius is about 0.4 of its atom's shortest bond.", "A label such as Ti2 counts that element's sites, in the structure's order.", "Plain r²SCAN's moments in the antiferromagnetic metals that we tested were about right where the measured ones are large, but 1 to 2 μB too high where those are about 2 μB or less. Plain r²SCAN also gives moments, small or large, to many metals that have no magnetic order."], "caution": "Some of these results are doubtful; see the notes after them.", "structure": {"cell": {"a": 3.019, "b": 10.266, "c": 10.829}, "sites": [["Ti", "4a", 0, 0, 0], ["Ti", "4c", 0, 0.4237, 0.25], ["Ti", "8f", 0, 0.2662, 0.6078], ["Mn", "4c", 0, 0.1073, 0.25], ["N", "8f", 0, 0.3655, 0.0581]], "relaxed_in": "r²SCAN", "starting_structure": "a calculated one from the Alexandria database"}, "values": {"magnetic_order": "antiferromagnetic", "kind_of_order_is_decided_in_this_method": true, "net_moment_μB_per_formula_unit": 0.0, "site_moments_μB": {"Ti2": [0.34, -0.34], "Ti3": [0.2, -0.2], "Mn": [2.1, -2.1]}, "list_of_orders": [{"order": "the ground state's order (spins opposed in none of the Mn–Mn pairs at 3.02 Å, all at 5.35 Å and all at 5.85 Å)", "energy_meV_per_magnetic_atom": -88}, {"order": "spins opposed in none of the Mn–Mn pairs at 3.02 Å, none at 5.35 Å and all at 5.85 Å", "energy_meV_per_magnetic_atom": -69}, {"order": "spins opposed in none of the Mn–Mn pairs at 3.02 Å, all at 5.35 Å and none at 5.85 Å", "energy_meV_per_magnetic_atom": -21}, {"order": "spins opposed in all of the Mn–Mn pairs at 3.02 Å, half at 5.35 Å and all at 5.85 Å", "energy_meV_per_magnetic_atom": -1.1}, {"order": "parallel spins", "energy_meV_per_magnetic_atom": 0}]}, "ground_state": {"method": "r²SCAN", "program": "dft", "energy_above_hull_meV_per_atom": 82}, "notes_on_the_results": {"notes": ["By their coarse meshes of k-points, the list's energies can be several meV off.", "Spins are parallel out to 3.02 Å, and opposed in all of the Mn–Mn pairs at 5.35 Å and in all at 5.85 Å. The spins form (010) layers 2.2 to 2.9 Å apart, two up and two down. The pairs that N bridges at over 140° are Ti–N–Ti at 4.20 Å (166°), all opposed.", "This is the lowest state found from 23 collinear starts. The list's distances and energies, per Mn, are from rougher runs with fewer k-points, on one structure close to the final one. With the two compared states relaxed and with the full k-points, this state lies 78 meV per Mn below parallel spins. The list leaves out further states, from +24 up."]}}